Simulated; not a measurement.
{"formula": "KBiS2", "space_group": "R-3m", "property": "point defect", "of": {"defect": "S on Bi's site"}, "method": {"name": "r²SCAN+rVV10 supercell at one k-point, searched from several starting structures in PBEsol, corrected for its size, and set against HSE06's band edges", "program": "VASP 6.6.1, with our DFT code for the band edges and the permittivity, and pydefect 0.10.1 for the correction"}, "notes": ["Charges from +1 to −1 were calculated, in a supercell of 48 atoms whose images lie 11.3 Å apart. There, at one mean-value k-point, away from Γ, VASP relaxed 13 defect structures with PBEsol, and then, with r²SCAN+rVV10, the best at each charge that the defect held. A relaxation stops, often at its first step in the second functional, once it is predicted to gain under 4 meV more in the first or 8 meV in the second, and that gain is counted. One that runs out of steps may have up to 50 meV left. The size correction (after Kumagai and Oba) uses a static permittivity of 8 to 60 by axis.", "Only the nearest neighbours are listed, so longer bonds may be left out.", "The remaining notes are on the crystal's structure and ground state.", "Without spin–orbit coupling, the gap in r²SCAN+rVV10 of a compound of Pb, Bi or Po can be far wider than the real one, as it is in PbTe and Bi₂Te₃.", "With spin–orbit coupling a gap in r²SCAN+rVV10 is usually too narrow, so it needn't be nearer the real one than the gap without."], "caution": "The crystal's structure or ground state is in some doubt; see the notes after the results.", "values": {"host_band_gap_eV": 2.14, "stable_charges": [1, -1], "further_charges_may_be_stable": true, "transition_levels": [{"charges": "+1/-1", "above_valence_band_eV": 1.11, "below_conduction_band_eV": 1.03}], "formation_energy_with_fermi_level_at_valence_band_top_eV": {"+1": 0.59, "0": 1.75, "-1": 2.81}, "formation_energy_with_fermi_level_in_mid_gap_eV": 1.66, "growth_for_these_energies": {"favours_the_defect": "most", "chemical_potentials_from_elements_at_0_K_eV": {"S": 0.0, "Bi": -1.28}, "in_equilibrium_with": ["elemental S", "solid K₂S₅ from the Materials Project"]}, "opposite_growth": {"chemical_potentials_from_elements_at_0_K_eV": {"S": -1.12, "Bi": 0.0}, "in_equilibrium_with": ["elemental Bi", "solid K₃BiS₃"], "adds_to_formation_energy_eV": 2.4}, "capture_of_a_carrier": {"charge_before": 0, "captures": "electron", "zero_phonon_line_eV": 1.08, "relaxation_energy_eV": 0.58, "mean_phonon_energy_meV": 19, "huang_rhys_factor": 29.9, "classical_barrier_to_nonradiative_capture_eV": 0.11, "emission_peak_if_radiative_eV": 0.5, "emission_width_at_300_K_eV": 0.42}}, "structure": {"cell": {"a": 4.105, "c": 22.032}, "sites": [["K", "3a", 0, 0, 0], ["Bi", "3b", 0, 0, 0.5], ["S", "6c", 0, 0, 0.2382]], "relaxed_in": "r²SCAN+rVV10", "starting_structure": "a measured one from the Crystallography Open Database"}, "ground_state": {"method": "r²SCAN+rVV10", "program": "our DFT code", "energy_above_hull_meV_per_atom": 0, "magnetic_order": "none"}, "notes_on_the_results": {"notes": ["Aligned by the mean electrostatic potential, HSE06's valence-band top lies 0.27 eV below r²SCAN+rVV10's, and its conduction-band bottom 0.09 eV above r²SCAN+rVV10's, whose gap is 1.78 eV with the supercell's settings. These values leave out spin–orbit coupling, which narrows the ground state's gap by 0.55 eV. Unless it is said below, a deep level stays put while those edges move, so its depth changes by that edge's shift.", "The level (+1/−1) takes more than one electron at once, but there the charge 0 lies 0.05 eV higher, so near that a negative U isn't shown.", "At a charge of +1, it has 3 S at 2.09 Å, where Bi had 6 S at 2.85 Å (of which 3 S are now 3.38 Å away), and lies 0.6 Å off the site. At a charge of −1, it has 2 S at 2.09 Å, where Bi had 6 S at 2.85 Å (of which 4 S are now 3.12 to 3.86 Å away), and lies 1.2 Å off the site.", "At a charge of 0 the defect can capture an electron from the conduction-band bottom, which frees 1.08 eV. The atoms then move, by 5.0 amu^½ Å in mass-weighted distance, and give 0.58 eV to phonons, so the emission peaks at 0.50 eV. Of that relaxation, 0.19 eV is the correction for the cell's size, mostly for the ions' polarisation beyond it. The motion and its forces are only those within the cell. By the forces that set off that motion, the phonons' mean energy is 19 meV, and so the Huang–Rhys factor is 30. That makes the band 0.25 eV wide at half its height in the cold, and 0.42 eV at 300 K. The two states' parabolas cross 0.11 eV up, which is the classical barrier to capture without light. Any error in HSE06's gap passes into these energies. This capture is at the level (0/−1), 1.05 eV above the valence-band top and 1.08 eV below the conduction-band bottom. That isn't among the levels above, since the state at a charge of 0 misses being stable by 0.05 eV where it comes nearest. In that state, with one unpaired electron and 42% of the atoms' spin on one S, it has 2 S at 2.05 Å, where Bi had 6 S at 2.85 Å (of which 4 S are now 3.06 to 3.44 Å away), and lies 0.7 Å off the site. Stiff modes rule the phonons' mean energy, so the Huang–Rhys factor is a lower bound. In our tests in GaN, this method's emission peaks were 0.15 to 0.9 eV too low.", "The remaining notes are on the crystal's structure and ground state.", "Learned potentials relaxed some other structures of this formula and put them higher, and DFT didn't calculate them, so one may still be lower."], "on_the_method": {"known_error": "This sort of defect wasn't checked systematically, but donors' levels deeper than 0.1 eV were 0.4 eV from measured ones on average, and anion vacancies' 0.6 eV; formation energies were 0.5 eV off for Schottky and Frenkel pairs, nearly all in halides, and a like calculation of neutral oxygen vacancies was 0.8 eV off."}}, "run_times": {"this_property": ["Our DFT code, r²SCAN single point, 2 runs (4 atoms): 4 s (100 k-points) and 6 s (392 k-points) on 4 vCPUs (AMD EPYC).", "Our DFT code, r²SCAN single point with band energies, 4 runs (4 atoms, 100 k-points): from 4 s (bands at 15 k-points) to 7 s (bands at 69 k-points) on 4 vCPUs (AMD EPYC), summing to 22 s.", "Our DFT code, HSE06 single point with band energies (4 atoms, 100 k-points, bands at 5 k-points): 34 s on 16 vCPUs (AMD EPYC).", "Our DFT code, r²SCAN single point with band energies (4 atoms, 196 k-points, bands at 4 k-points): 7 s on 4 vCPUs (AMD EPYC).", "Our DFT code, r²SCAN DFPT Γ-point phonons, permittivity and Born charges with their ground state (4 atoms, 196 k-points, further k-points of its own for the field's response): 22 s on 4 vCPUs (AMD EPYC).", "Our DFT code, r²SCAN DFPT Γ-point phonons with their ground state (4 atoms, 578 k-points): 13 s on 16 vCPUs (AMD EPYC).", "pydefect, finite-size charge corrections, 13 runs: 2 to 3 s each on 4 vCPUs, summing to 32 s.", "Its runs, timed or not, include those on the perfect crystal, and any on an element, but not those behind its hull of competing phases."]}}